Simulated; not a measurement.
{"formula": "V5Mo2Cr2", "space_group": "P-1", "property": "Bader charges", "method": {"name": "r²SCAN, with Bader's analysis of the density", "program": "our DFT code", "known_error": "In our tests on over 100 crystals, our DFT code's and VASP's mean charges of an element differed by 0.01 e in the median, and by about 0.3 e at most, in perchlorates, where our DFT code's match a calculation with all the electrons."}, "notes": ["Sites are numbered by element in the order of the structure's list, and are given only where an element's atoms differ by 0.05 e or more.", "A Bader charge is not an oxidation state: in a salt it's usually smaller, and in an alloy it also counts how the atoms share the space.", "Our own script averages the atoms' charges, and gives any maximum of the density on a bond between two like atoms of a non-metal or metalloid to those atoms.", "Electrons between the atoms, as in an electride, count as an atom's unless the density has a maximum there.", "The remaining notes are on the crystal's structure and ground state.", "r²SCAN puts the magnetic metals Cr, Fe and Co too low in energy beside many of their compounds, so one that has been made can seem unstable, most of all where that element is among its competing phases."], "caution": "The crystal's structure or ground state is in some doubt; see the notes after the results.", "structure": {"cell": {"a": 2.624, "b": 6.504, "c": 7.274, "alpha": 99.83, "beta": 89.71, "gamma": 96.98}, "sites": [["V", "1a", 0, 0, 0], ["V", "2i", 0.1026, 0.3311, 0.5514], ["V", "2i", 0.4458, 0.3285, 0.2267], ["Mo", "2i", 0.2215, 0.6726, 0.1159], ["Cr", "2i", 0.3367, 0.9955, 0.6592]], "relaxed_in": "r²SCAN", "starting_structure": "a calculated one from the Alexandria database"}, "values": {"mean_charges_e": {"V": 0.33, "Mo": -0.6, "Cr": -0.24}, "charges_of_unlike_sites_e": {"V1": 0.41, "V2": 0.29, "V3": 0.34}, "mean_basin_volumes_Å3": {"V": 12.0, "Mo": 17.2, "Cr": 13.5}}, "ground_state": {"method": "r²SCAN", "program": "our DFT code", "energy_above_hull_meV_per_atom": 75, "magnetic_order": "antiferromagnetic"}, "notes_on_the_results": {"notes": ["The remaining notes are on the crystal's structure and ground state.", "Only some starts reach its moments, and DFT often gives such a metal moments that the real one lacks, so this one's may not be real."]}, "run_times": {"this_property": ["Our DFT code, r²SCAN single point with Bader charges (18 atoms, 420 k-points, spin-polarised): 3.1 min on 16 vCPUs (AMD EPYC)."]}}